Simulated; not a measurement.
{"formula": "CsIClF", "space_group": "R3m", "property": "spin–orbit splittings at the band edges", "method": {"name": "r²SCAN with spin–orbit coupling", "program": "dft", "known_error": "In our tests on 11 semiconductors with no atom heavier than tellurium, r²SCAN's split-off energies were typically 5% under the measured ones (in Carrier and Wei, arXiv:cond-mat/0403409), while its gaps are usually too narrow, and its spin splittings have had only one test against measurement (Sakano et al., arXiv:1205.3005)."}, "notes": ["The bands, and so the gap, were made self-consistent with spin–orbit coupling, with no atom moved.", "Coordinates of k are in the reciprocal axes of the conventional cell.", "The remaining notes are on the crystal's structure and ground state.", "The gap of a halide in r²SCAN+rVV10 is typically 25 to 35% too narrow, by our tests.", "With spin–orbit coupling a gap in r²SCAN+rVV10 is usually too narrow, so it needn't be nearer the real one than the gap without."], "structure": {"cell": {"a": 6.191, "c": 11.202}, "sites": [["Cs", "3a", 0, 0, 0], ["I", "3a", 0, 0, 0.4638], ["Cl", "3a", 0, 0, 0.69], ["F", "3a", 0, 0, 0.2762]], "relaxed_in": "r²SCAN+rVV10", "starting_structure": "a calculated one from the Open Quantum Materials Database"}, "values": {"r²SCAN_gap_without_the_coupling_eV": 2.85, "r²SCAN_gap_with_the_coupling_eV": 2.7, "valence_top_at": "zone-boundary point k = (0, 0, 1.5)", "conduction_bottom_at": "near k = (0.01, 0, 0.63)", "valence_spin_splitting_meV": 0, "valence_spin_splitting_coefficient_α_eV_Å": "under 0.05", "conduction_spin_splitting_meV": 1}, "ground_state": {"method": "r²SCAN+rVV10", "program": "dft", "energy_above_hull_meV_per_atom": 51, "magnetic_order": "none"}, "notes_on_the_results": {"notes": ["Without the coupling, neither edge is a threefold level that lies clear of the other bands, so no split-off energy is given.", "Spins at the valence edge: the band's two branches lie within 1 meV of each other. Near the zone-boundary point k = (0, 0, 1.5) they have no splitting that is linear in k, or one with a coefficient under 0.05 eV Å.", "Spins at the conduction edge: the band's two branches lie 1.2 meV apart. The edge is a valley away from the k-points at which time reversal makes them meet, so it has no linear coefficient. Of such points the band comes nearest to the edge at the zone-boundary point k = (0, 0, 1.5), 88 meV higher, near which its branches part by 2αk, with α of 0.08 eV Å across [0 0 1] and next to nothing along it."]}, "run_times": {"this_property": ["r²SCAN single point, 2 runs (4 atoms): 5 s (7×7×7 k-mesh) and 7 s (80 k-points) on 4 vCPUs.", "r²SCAN single point with band energies, 2 runs (4 atoms, 80 k-points): 4 s (bands at 27 k-points) and 17 s (bands at 71 k-points) on 4 vCPUs.", "r²SCAN+SOC single point with band energies (4 atoms, 80 k-points, with a search for the band edges over many further k-points): 12 s on 16 vCPUs (Intel Xeon).", "Together these used 5.4 vCPU-minutes."]}}